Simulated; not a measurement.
{"formula": "Ga2Hf5N3", "space_group": "R-3m", "property": "phonon spectrum", "method": {"name": "harmonic phonons by finite displacements in r²SCAN", "program": "The DFT code for the forces and phonopy 4.13 for the interpolation, with our own scripts for the force constants and sums", "known_error": "In our tests on crystals that r²SCAN makes metals without moments, the entropy at 298 K was typically 2% from the measured one and at worst 13% too low (13 crystals), the highest optical frequency at Γ, without any longitudinal shift, typically 4% and at worst 14% (14), and the zone's boundary wasn't tested."}, "notes": ["The force constants are from frozen waves at 8 distinct wavevectors, on a superlattice that is at least 12 Å across.", "The electrons are smeared by 0.15 eV, which weakens any anomaly that comes from the Fermi surface.", "The sums over the modes are given whether or not the crystal survives to each temperature, and leave out anharmonicity, thermal expansion and the electrons' part.", "The k-points can move a metal's low modes far: in our tests a denser mesh raised one by half in one metal, and made a large imaginary one real in another.", "An instability that the Fermi surface causes between the calculated wavevectors could be missed, as could a weak one to a uniform strain.", "The Debye temperature is that of a Debye spectrum with the same mean frequency, and can lie far from the usual one, which rests on the sound waves.", "The dispersion's lines are in the reciprocal axes of the conventional cell, and run from Γ up to the wave that doubles the primitive cell. A point with * is interpolated, which is least sure for the lowest branches, and can make a real mode imaginary.", "Wavevectors q are in the reciprocal axes of the conventional cell.", "The values leave out spin–orbit coupling."], "values": {"has_imaginary_modes": false, "highest_frequency_cm-1": 557, "optical_frequencies_at_gamma_cm-1": [53, 53, 74, 74, 80, 104, 104, 105, 105, 114, 114, 115, 118, 118, 174, 175, 234, 239, 471, 485, 485, 504, 514, 524, 524, 541, 541], "frequencies_at_zone_boundary_cm-1": {"q = (0, 0, 3/2)": [31, 31, 33, 33, 46, 50, 83, 83, 95, 95, 111, 111, 112, 112, 117, 117, 131, 157, 183, 236, 236, 469, 484, 484, 499, 513, 524, 524, 541, 541], "q = (1/2, 0, 1/2)": [85, 86, 87, 88, 113, 129, 134, 138, 142, 145, 147, 148, 150, 162, 168, 169, 176, 182, 197, 228, 230, 473, 473, 501, 504, 506, 528, 537, 537, 557], "q = (0, 1/2, 1)": [86, 86, 87, 87, 112, 129, 133, 138, 140, 146, 147, 148, 157, 157, 164, 169, 177, 183, 197, 228, 231, 468, 476, 501, 504, 506, 528, 536, 537, 557]}, "dispersion_cm-1": {"(ζ, 0, 0)": {"ζ = 0": [0, 0, 0, 53, 53, 74, 74, 80, 104, 104, 105, 105, 114, 114, 115, 118, 118, 174, 175, 234, 239, 471, 485, 485, 504, 514, 524, 524, 541, 541], "ζ = 3/4": [73, 80, 84, 86, 103, 106, 110, 110, 119, 125, 130, 131, 133, 134, 140, 152, 157, 164, 177, 231, 233, 468, 479, 486, 491, 511, 514, 529, 535, 551], "ζ = 3/2": [86, 86, 87, 87, 112, 129, 133, 138, 140, 146, 147, 148, 157, 157, 164, 169, 177, 183, 197, 228, 231, 468, 476, 501, 504, 506, 528, 536, 537, 557]}, "(ζ, ζ, 0)": {"ζ = 0": [0, 0, 0, 53, 53, 74, 74, 80, 104, 104, 105, 105, 114, 114, 115, 118, 118, 174, 175, 234, 239, 471, 485, 485, 504, 514, 524, 524, 541, 541], "ζ = 1/3*": [77, 77, 101, 104, 116, 136, 140, 144, 149, 153, 153, 161, 166, 166, 170, 170, 183, 184, 189, 226, 226, 485, 489, 498, 500, 532, 541, 541, 549, 549], "ζ = 1/2": [86, 86, 87, 87, 112, 129, 133, 138, 140, 146, 147, 148, 157, 157, 164, 169, 177, 183, 197, 228, 231, 468, 476, 501, 504, 506, 528, 536, 537, 557]}, "(0, 0, ζ)": {"ζ = 0": [0, 0, 0, 53, 53, 74, 74, 80, 104, 104, 105, 105, 114, 114, 115, 118, 118, 174, 175, 234, 239, 471, 485, 485, 504, 514, 524, 524, 541, 541], "ζ = 3/4*": [16, 16, 24, 46, 46, 69, 79, 79, 99, 99, 109, 109, 114, 114, 117, 117, 123, 164, 181, 234, 238, 470, 485, 485, 502, 513, 524, 524, 541, 541], "ζ = 3/2": [31, 31, 33, 33, 46, 50, 83, 83, 95, 95, 111, 111, 112, 112, 117, 117, 131, 157, 183, 236, 236, 469, 484, 484, 499, 513, 524, 524, 541, 541]}}, "density_of_states": {"bin_width_cm-1": 40, "percent_of_modes": [0, 5, 18, 26, 14, 7, 0, 0, 0, 0, 0, 4, 13, 13]}, "mean_frequency_cm-1": 251, "mean_frequency_by_element_cm-1": {"Ga": 142, "Hf": 142, "N": 505}, "debye_temperature_of_the_mean_frequency_K": 482, "widest_gap_cm-1": 228, "branch_groups": [{"branches": 19, "range_cm-1": [0, 197], "kinetic_energy_percent": {"Hf": 76, "Ga": 23}}, {"branches": 2, "range_cm-1": [225, 239], "kinetic_energy_percent": {"Ga": 80, "Hf": 20}}, {"branches": 9, "range_cm-1": [467, 557], "kinetic_energy_percent": {"N": 98}}], "zero_point_energy_meV_per_atom": 46.7, "vibrational_free_energy_meV_per_atom": {"50 K": 46, "100 K": 43, "200 K": 28, "298 K": 3, "600 K": -112, "1000 K": -322}, "vibrational_entropy_J_per_K_mol_atoms": {"50 K": 2.5, "100 K": 9.1, "200 K": 20.0, "298 K": 28.0, "600 K": 44.0, "1000 K": 56.4}, "isochoric_heat_capacity_J_per_K_mol_atoms": {"50 K": 6.0, "100 K": 12.8, "200 K": 18.7, "298 K": 21.4, "600 K": 23.9, "1000 K": 24.5}, "isochoric_specific_heat_at_298_K_J_per_g_K": 0.199, "mean_on_site_force_constant_N_per_m": {"Ga": 97, "Hf": 239, "N": 213}, "rms_displacement_along_one_axis_at_298_K_Å": {"Ga": 0.092, "Hf": 0.054, "N": 0.062}, "rms_displacement_along_one_axis_at_0_K_Å": {"Ga": 0.045, "Hf": 0.027, "N": 0.05}, "rms_displacement_by_axis_at_298_K_Å": {"Ga": {"c": 0.058, "perpendicular to c": 0.105}, "Hf": {"c": 0.057, "perpendicular to c": 0.053}, "N": {"c": 0.065, "perpendicular to c": 0.061}}}, "structure": {"cell": {"a": 3.19, "c": 49.683}, "sites": [["Ga", "6c", 0, 0, 0.0967], ["Hf", "3a", 0, 0, 0], ["Hf", "6c", 0, 0, 0.1922], ["Hf", "6c", 0, 0, 0.2806], ["N", "3b", 0, 0, 0.5], ["N", "6c", 0, 0, 0.3591]], "relaxed_in": "r²SCAN", "starting_structure": "a calculated one, made by putting other elements into a structure from the Materials Project or the Crystallography Open Database and relaxing it with the learned potential PET-OMat"}, "ground_state": {"method": "r²SCAN", "program": "dft", "energy_above_hull_meV_per_atom": 49, "magnetic_order": "none"}, "notes_on_the_results": {"notes": ["The zone's boundary is listed only where a wave doubles the cell. The softest mode there has 88% of its kinetic energy on Hf, and moves the atoms mostly perpendicular to c."]}, "run_times": {"this_property": ["r²SCAN single point (10 atoms, 800 k-points): 37 s on 4 vCPUs (Intel Xeon).", "r²SCAN single point, 75 runs: from 20 s (10 atoms, 800 k-points) to 13 min (40 atoms, 200 k-points) on 16 vCPUs, summing to 4.0 h.", "phonopy, phonon spectrum and thermal properties from given force constants (10 atoms): 2 s on 4 vCPUs (Intel Xeon).", "phonopy, phonon density of states from given force constants (10 atoms): 2 s on 4 vCPUs (Intel Xeon).", "phonopy, phonon dispersion from given force constants (10 atoms): 2 s on 4 vCPUs (Intel Xeon).", "Together these used 64 vCPU-hours."]}}